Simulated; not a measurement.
{"formula": "VIr2Pt", "space_group": "Ama2", "property": "relaxed structure and formation energy", "method": {"name": "r²SCAN", "program": "dft", "known_error": "On alloys and other crystals with few anions or none in our tests, it missed measured formation enthalpies by 0.05 eV per atom and volumes by 1.5% on average. Its competing phases and elements may have used any of our builds. Put on one zero, their energies agreed within 0.13 meV per atom in nine of ten, but about one magnetic run in fifty ended in another state."}, "notes": ["A learned potential took the relaxation's first steps, and DFT finished it. No distortion of lower symmetry was looked for, except any that an order of spins or orbitals brings, so the crystal may be unstable against one.", "The values with spin–orbit coupling rest on a further run, with no atom moved. All the others leave it out.", "The hull is built from a list of measured and predicted phases of these elements, in the same method. Most of those were relaxed by a learned potential and then loosely by DFT, which in a few left the potential's cell as it was.", "In our tests the cohesive energies of 22 transition metals missed by 0.4 eV per atom on average, and a compound carries its elements' errors in proportion.", "The states at the Fermi level are averaged over about 0.1 eV.", "A label such as Ir1 counts that element's sites, in the structure's order.", "The formation energy is relative to bcc V, fcc Ir and fcc Pt.", "Our list of phases has no other structure of this formula, so none was compared."], "values": {"formation_energy_eV_per_atom": -0.5, "energy_above_hull_meV_per_atom": 44, "cohesive_energy_eV_per_atom": 6.65, "band_gap_eV": 0.0, "states_at_fermi_level_per_eV_per_atom": 0.63, "unenhanced_sommerfeld_coefficient_mJ_per_K2_per_mol_of_atoms": 1.49, "density_g_per_cm3": 18.67, "volume_Å3_per_atom": 14.02, "magnetic_order": "none", "formation_energy_with_spin_orbit_eV_per_atom": -0.493, "band_gap_with_spin_orbit_eV": 0.0, "states_at_fermi_level_with_spin_orbit_per_eV_per_atom": 0.65, "dimensions_of_bonding": 3, "is_polar": true, "nearest_neighbours_Å": {"V–Ir": 2.67, "Ir–Ir": 2.68, "Ir–Pt": 2.68}, "neighbours": {"V": "8 Ir at 2.67 to 2.76 Å and 4 Pt (2 at 2.69, 1 at 2.70 and 1 at 2.76 Å) [anticuboctahedron]", "Ir1": "4 V (2 at 2.67, 1 at 2.68 and 1 at 2.76 Å), 4 Pt (1 at 2.68, 2 at 2.71 and 1 at 2.78 Å) and 4 Ir (2 at 2.68 and 2 at 2.73 Å) [anticuboctahedron]", "Ir2": "6 Ir (4 at 2.68 and 2 at 2.73 Å), 4 V (2 at 2.69, 1 at 2.72 and 1 at 2.73 Å) and 2 Pt at 2.70 and 2.74 Å [anticuboctahedron]", "Pt": "6 Ir at 2.68 to 2.78 Å, 4 V (2 at 2.69, 1 at 2.70 and 1 at 2.76 Å) and 2 Pt at 2.71 Å [anticuboctahedron]"}, "shortest_distances_of_other_pairs_Å": {"V–V": 3.8}, "lowest_mixture_of_other_formulas": [{"formula": "VIr3", "space_group": "P6_3/mmc", "share_of_atoms": 0.667, "formation_energy_eV_per_atom": -0.554, "structure_is_from": "the Materials Project"}, {"formula": "VPt3", "space_group": "Pm-3m", "share_of_atoms": 0.333, "formation_energy_eV_per_atom": -0.524, "structure_is_from": "the Materials Project"}], "energy_above_that_mixture_meV_per_atom": 44}, "structure": {"cell": {"a": 4.359, "b": 9.467, "c": 5.437}, "sites": [["V", "4b", 0.25, 0.1692, 0], ["Ir", "4b", 0.25, 0.1683, 0.4928], ["Ir", "4b", 0.25, 0.4174, 0.7461], ["Pt", "4b", 0.25, 0.4151, 0.2503]], "relaxed_in": "r²SCAN", "before_relaxation": {"source": "a calculated one from the Open Quantum Materials Database", "space_group": "Ama2", "cell": {"a": 4.379, "b": 9.513, "c": 5.471}, "sites": [["V", "4b", 0.25, 0.1687, 0], ["Ir", "4b", 0.25, 0.1685, 0.4924], ["Ir", "4b", 0.25, 0.4173, 0.7456], ["Pt", "4b", 0.25, 0.4149, 0.2502]]}}, "notes_on_the_results": {"notes": ["The VIr₃ in the mixture lies 19 meV per atom below a measured form, which is in space group Pm-3m (COD 1538096).", "No lower state came from starting with parallel or opposed spins."]}, "run_times": {"relaxation_and_ground_state": ["The learned potential PET-OMat, first guess at the structure, which DFT may not use (8 atoms): 8 s on 4 vCPUs (AMD EPYC).", "r²SCAN single point, 9 runs (8 atoms): from 17 s (441 k-points, light settings) to 51 s (441 k-points, spin-polarised, light settings) on 4 vCPUs (AMD EPYC), summing to 4.0 min.", "r²SCAN single point, 5 runs (spin-polarised, light settings): from 19 s (8 atoms, 441 k-points) to 49 s (16 atoms, 256 k-points) on 16 vCPUs, summing to 2.8 min.", "r²SCAN relaxation (8 atoms, 320 k-points, 5 steps): 10 s on 16 vCPUs (AMD EPYC).", "r²SCAN single point with band energies (8 atoms, 441 k-points, bands at 317 k-points): 17 s on 16 vCPUs (AMD EPYC).", "r²SCAN single point with density of states (8 atoms, 189 k-points, 1,512-point k-mesh for the density of states): 30 s on 4 vCPUs (AMD EPYC).", "r²SCAN+SOC single point with density of states (8 atoms, 189 k-points, 1,512-point k-mesh for the density of states): 34 s on 16 vCPUs (AMD EPYC).", "Together these used 80 vCPU-minutes."]}}